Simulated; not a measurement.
{"formula": "In2Cr3F8", "space_group": "P-1", "property": "refractive index and optical absorption", "method": {"name": "r²SCAN+U+rVV10 by independent particles, moved to HSE06's gap, without excitons, local fields, phonons or spin–orbit coupling", "program": "dft", "known_error": "We have no test on magnets, and in our tests on 54 other crystals with direct gaps over 1.2 eV, it missed the refractive index measured below the gap by 3% on average."}, "notes": ["In a magnet one shift for all transitions is crude, and those within an ion's own shell, which colour many such crystals, are missing. Local fields would lower the index and the absorption most for light polarised perpendicular to its layers. In our tests on four layered semiconductors, that index less the one within the layers was 0.2 to 0.6 too high, so a large birefringence may be half the real one, and a small one many times too small or of the wrong sign.", "Spin–orbit coupling, which is left out, may change the gap and this spectrum.", "The onsets share the error of HSE06's gap. In our tests on 44 magnetic insulators of 3d metals, HSE06 missed the measured gap, mostly an edge of absorption, by 0.7 eV on average, and was usually too wide.", "The remaining notes are on the crystal's structure and ground state.", "In our tests on five chlorides and bromides, the gap in r²SCAN with a U was up to 1.5 eV too narrow. We have tested no fluoride, whose gap may be several eV too narrow.", "r²SCAN+U+rVV10 can choose the wrong magnetic order, or give one to a crystal that really has none."], "caution": "The crystal's structure or ground state is in some doubt; see the notes after the results.", "values": {"refractive_index_at_long_wavelengths": 1.87, "electronic_permittivity": 3.48, "refractive_index_at_589_nm": 1.99, "refractive_index_at_589_nm_by_polarisation": {"at 37° from c": 1.75, "at 34° from a": 1.82, "at 3° from b": 2.34}, "birefringence_at_long_wavelengths": 0.403, "birefringence_at_589_nm": 0.594, "abbe_number": 7.4, "onset_of_direct_absorption_at_1_per_μm_eV": 2.8, "onset_above_band_gap_eV": 0.1, "onset_of_direct_absorption_at_10_per_μm_eV": 3.44, "direct_absorption_at_589_nm_per_μm": 0, "efficiency_of_an_ideal_solar_cell_0.5_μm_thick_by_direct_absorption_percent": 6.2}, "structure": {"cell": {"a": 5.44, "b": 5.856, "c": 7.681, "alpha": 66.29, "beta": 84.86, "gamma": 77.6}, "sites": [["In", "2i", 0.0996, 0.678, 0.5995], ["Cr", "1a", 0, 0, 0], ["Cr", "2i", 0.4672, 0.2513, 0.0614], ["F", "2i", 0.203, 0.8902, 0.8048], ["F", "2i", 0.1727, 0.3642, 0.9003], ["F", "2i", 0.3339, 0.8628, 0.1306], ["F", "2i", 0.2896, 0.3027, 0.2722]], "relaxed_in": "r²SCAN+U+rVV10 (U = 1 eV on Cr)", "starting_structure": "a calculated one from the Alexandria database"}, "ground_state": {"method": "r²SCAN+U+rVV10", "program": "dft", "energy_above_hull_meV_per_atom": 148, "magnetic_order": "antiferromagnetic"}, "notes_on_the_results": {"notes": ["Every transition is moved up by 1.11 eV, which makes the least direct gap 2.79 eV, as in HSE06. The band gap in HSE06 is 2.70 eV, and without phonons nothing is absorbed between the two.", "The transition across r²SCAN+U+rVV10's least direct gap is weak: its Kane energy 2|p|²/m is 0.09 eV, as a mean over polarisations. The first transition at that point whose mean Kane energy is 1 eV or more lies 2.73 eV higher.", "Some polarisation reaches 1 per μm at 2.79 eV, and at 3.47 eV all of them do, a spread of 0.69 eV. The first polarisation lies at 9° from b and the last at 30° from a, 90° apart. In between, the strongest absorption falls back to 1.5 per μm, at 3.34 eV.", "Up to 10 eV, the mean ε₂, smoothed, has peaks of 0.63 at 2.9 eV, 6.0 at 3.7 eV, 3.6 at 5.6 eV and 1.8 at 7.9 eV.", "Sunlight (AM1.5G) offers 4.0 mA/cm² above the band gap of 2.70 eV, of which a film 500 nm thick on a mirror, with no reflection at its front, absorbs 2.8 by direct transitions. With only the radiative loss of a perfect absorber with that gap, a film's efficiency would be 6.2%.", "The remaining notes are on the crystal's structure and ground state.", "The crystal's relaxation moved far from the starting structure.", "The lowest calculated mixture of competing phases rests on the fitted energy of Cr, with which that metal's compounds are usually off by 0.1 eV for each of its atoms, and seldom by over 0.3. Alloys and other metal-rich compounds of Cr are left out in r²SCAN+U+rVV10, and one of them might lower the mixture."]}, "run_times": {"this_property": ["HSE06 single point with band energies (26 atoms, 24 k-points, bands at 6 k-points, spin-polarised): 52 s on 32 vCPUs (AMD EPYC).", "r²SCAN+U+rVV10 single point with independent-particle optics, 2 runs (26 atoms, 96 k-points, spin-polarised): 1.7 min (1 k-point for the optics, 70 empty bands) and 58 min (119 empty bands) on 16 vCPUs (AMD EPYC).", "Together these used 16 vCPU-hours."]}}